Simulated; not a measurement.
{"formula": "Bi2O2Se", "space_group": "I4/mmm", "property": "electric field gradients and quadrupole couplings", "method": {"name": "r²SCAN", "program": "dft", "known_error": "In our tests on 74 crystals, 83 quadrupole couplings of various elements lay typically 10% from the measured ones, and within 25% four times in five, though small ones can be far off."}, "notes": ["The gradients are for atoms at rest. Vzz is the tensor's principal value of largest size. A coupling is the size of eQVzz/h, for the isotope's tabulated quadrupole moment Q (Stone, IAEA, INDC(NDS)-0833, 2021, and for Bi arXiv:2503.19488). The gradients are calculated with harder PAW data than usual, which can change the gradients at elements other than Bi by about a tenth.", "Spin–orbit coupling is left out, which can move the gradients at and beside Bi. In our tests it moved some heavy elements' by next to nothing, and Bi's in Bi₂Se₃ by over half.", "The remaining notes are on the crystal's structure and ground state.", "Without spin–orbit coupling, the gap in r²SCAN of a compound of Pb, Bi or Po can be far wider than the real one, as it is in PbTe and Bi₂Te₃.", "With spin–orbit coupling a gap in r²SCAN is usually too narrow, so it needn't be nearer the real one than the gap without."], "values": {"sites": {"Bi": {"Vzz_1e21_V_per_m2": -14.1, "asymmetry": 0.0, "Vzz_axis": "along c", "isotope": "209Bi", "quadrupole_coupling_size_MHz": 144, "highest_NQR_line_MHz": 24.0}, "O": {"Vzz_1e21_V_per_m2": 0.073, "asymmetry": 0.0, "isotope": "17O", "quadrupole_coupling_size_MHz": 0.045, "highest_NQR_line_MHz": 0.014}, "Se": {"Vzz_1e21_V_per_m2": 0.101, "asymmetry": 0.0}}}, "structure": {"cell": {"a": 3.893, "c": 12.287}, "sites": [["Bi", "4e", 0, 0, 0.3524], ["O", "4d", 0, 0.5, 0.25], ["Se", "2a", 0, 0, 0]], "relaxed_in": "r²SCAN", "starting_structure": "a calculated one from the Materials Project"}, "ground_state": {"method": "r²SCAN", "program": "dft", "energy_above_hull_meV_per_atom": 0, "magnetic_order": "none"}, "notes_on_the_results": {"notes": ["By Löwdin's projections, Bi's p orbital along the axis of Vzz holds 0.64 electrons, and the two across it 0.58 each on average. These counts move charge from anions to cations, so they compare only between sites with like neighbours, and to about 0.03 electron. So small an imbalance says little about the gradient."]}, "run_times": {"this_property": ["r²SCAN single point with electric field gradients (5 atoms, 400 k-points, 800 eV cutoff): 5 s on 4 vCPUs (AMD EPYC).", "r²SCAN single point (5 atoms, 400 k-points): 3 s on 4 vCPUs (AMD EPYC).", "Together these used 32 vCPU-seconds."]}}